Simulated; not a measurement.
{"material": "amorphous SiO₂/largely crystalline HfO₂ with an oxide layer of Ge", "family": "dipole layers between amorphous silica and largely crystalline hafnia", "design": {"dopant": "Ge", "codopant": null, "share": 50}, "added_cations_1e14_per_cm2": {"Ge": 7.26}, "method": "Learned potentials made this structure. NEP89 quenched the two films, and PET-MAD relaxed them, and then, with every mass set to 25 u, melted the middle of the stack at 5000 K, held it at 3200 K for 4.5 ps, cooled it to 1400 K in 9 ps and then to 100 K, and relaxed it. r²SCAN at 500 eV (PAW, Γ point, dipole correction) then relaxed it for up to 12 steps, towards 0.12 eV/Å. Atoms tagged 0 stayed where the potentials put them, and those tagged 2 moved as one body. The undoped stacks' and crystalline oxides' values were calculated beforehand in the DFT code, with the same PAW files. A threshold shift is the vacuum step of a blank, which is the same stack with a layer of HfO₂, less this stack's.", "check_against_measurements": "This method missed its check: for six elements, differences between mean shifts were 0.32 V off, where 0.25 was allowed and predicting no change gives 0.44. That supports a large change's direction, and not its size. The other quantities are unchecked. No measured shift was compared for Ge.", "limits": "There is no silicon channel, gate metal or fixed charge, and the layer was put at the interface by hand. The potentials have no explicit long-range electrostatics. PET-MAD's energies favour large dipoles more than r²SCAN's do, so it probably exaggerates differences between layers. The slab's free faces can set its gap. The melt's height is fixed by an assumed volume for each oxide, which the added thickness mostly repeats.", "note": "This is one small glass. Its step scatters from glass to glass by 0.6 to 1.2 V, depending on the layer, so only the mean of many is a prediction. A state's shares are as the DFT code divides it among the atoms, and another division would give other shares.", "zero_of_the_shifts": "The blank only adds HfO₂ to HfO₂, which should shift nothing, yet its vacuum step lies 0.26 ± 0.05 V from that of the stack with no layer, for an unknown cause. So the zero of these shifts is unsure by about that much, and those from the blank were mostly more negative than the measured ones.", "threshold_shift_of_all_cells_V": {"mean": 0.011, "standard_error": 0.078, "cells": 122, "mean_from_the_stack_with_no_layer": 0.277}, "r2SCAN": {"vacuum_step_hafnia_less_silica_eV": -0.179, "slab_gap_eV": 3.726, "highest_filled_state_shares": {"Si": 0.0, "O": 0.96, "Hf": 0.04, "Ge": 0.0}, "lowest_empty_state_shares": {"Si": 0.08, "O": 0.6, "Hf": 0.02, "Ge": 0.3}, "threshold_shift_V": -1.068, "largest_force_left_eV_per_angstrom": 0.092, "dopants": {"Ge": {"effective_coordination_number": 4.19, "oxygen_bond_angstrom": 1.772, "share_of_its_oxygens_on_Si": 0.42, "share_of_its_oxygens_on_Hf": 0.29}}, "Si_O_Si_bridges": 42, "oxygens_on_one_Si": 11, "O_O_bonds": 0}, "structure_from_the_learned_potentials": {"cell_angstrom": [10.5, 10.5, 29.0], "elements": "Si O O O O O O Si O Si O O Si O Si Si O O O O O O O Si O Si Si Si O Si O O Si O Si O O O Si Si O O O O O O Si Si O O O O O O Si Si O O O O O Si Si O O O O Si O Si O Si Hf O O Hf O O Hf Hf Hf O O Hf O O Hf O O O O O O Hf Hf O O Hf O O O O O O O O Hf O O Hf O O Hf Hf O O Hf O O O O O O Hf O Hf O O O Hf O O O Hf Hf Hf Hf O O O O O Hf Hf O O O Ge Ge Ge Ge O O O O O O O O Ge O Ge Ge O O Ge O O", "tags": "111010101010111010011001010101100011111010010110000111001101001101000001211112221112221121212212111211121112221221221211222121111212212121212222111111111111111111111111", "positions_angstrom": [[8.192, 3.471, 11.568], [2.883, 10.177, 11.006], [0.626, 7.39, 15.977], [4.388, 4.452, 6.063], [4.035, 2.36, 17.227], [7.135, 4.186, 5.996], [2.603, 7.574, 11.6], [8.097, 5.47, 6.371], [7.195, 2.25, 12.0], [2.338, 1.19, 5.807], [6.321, 1.15, 9.828], [5.652, 2.505, 7.44], [5.326, 7.108, 9.573], [6.85, 6.561, 9.892], [1.427, 8.094, 12.782], [0.326, 8.301, 8.432], [8.467, 9.626, 11.442], [5.387, 7.601, 8.04], [7.51, 8.94, 6.974], [6.267, 10.186, 12.245], [4.496, 0.681, 19.626], [2.685, 3.723, 7.775], [7.8, 0.941, 7.564], [0.405, 2.031, 10.767], [9.202, 10.196, 5.418], [6.126, 1.129, 11.469], [0.176, 9.542, 5.75], [4.545, 2.078, 15.68], [9.549, 5.746, 5.67], [3.174, 1.276, 11.08], [0.481, 9.005, 11.891], [5.148, 8.707, 5.779], [6.307, 1.23, 8.212], [0.181, 9.492, 7.364], [2.968, 8.74, 10.329], [4.896, 0.5, 15.439], [9.768, 8.488, 9.603], [3.075, 4.953, 12.543], [7.338, 5.189, 9.106], [5.132, 10.328, 6.035], [6.03, 2.696, 15.352], [1.743, 5.409, 5.835], [5.978, 4.854, 8.277], [9.732, 2.897, 11.475], [0.517, 6.892, 7.642], [3.383, 1.83, 9.56], [3.756, 6.246, 11.855], [0.481, 6.482, 6.068], [0.49, 7.967, 5.282], [2.345, 2.781, 5.35], [3.814, 0.568, 5.49], [4.546, 8.451, 10.136], [1.848, 8.486, 9.2], [7.587, 7.647, 12.894], [2.765, 4.144, 6.205], [6.256, 7.944, 6.71], [7.766, 3.997, 10.085], [4.325, 6.003, 10.35], [8.501, 5.274, 7.947], [4.579, 1.576, 11.81], [6.557, 0.323, 5.372], [7.849, 10.387, 6.303], [7.568, 9.284, 12.737], [10.38, 0.536, 10.394], [1.267, 0.123, 5.178], [0.904, 2.664, 9.358], [5.297, 0.058, 7.661], [2.272, 2.344, 8.52], [1.971, 1.234, 7.391], [5.749, 4.013, 6.886], [7.004, 6.656, 6.091], [9.91, 9.563, 10.83], [9.953, 2.261, 23.387], [4.54, 3.849, 19.724], [6.826, 2.073, 18.035], [0.432, 5.824, 19.672], [9.83, 0.484, 20.102], [3.555, 4.01, 23.814], [2.112, 7.508, 22.292], [4.703, 5.758, 23.38], [3.012, 4.038, 18.428], [8.291, 8.103, 16.272], [7.04, 7.51, 20.113], [9.951, 5.76, 23.396], [5.953, 5.759, 21.795], [5.995, 0.508, 23.761], [0.386, 2.284, 19.739], [1.892, 4.031, 20.14], [8.803, 7.511, 23.822], [3.052, 8.004, 16.3], [8.806, 0.517, 23.822], [9.584, 9.375, 18.17], [8.804, 4.009, 23.817], [4.701, 9.256, 23.386], [0.426, 9.244, 19.732], [0.702, 9.254, 21.81], [9.866, 4.102, 19.936], [8.458, 4.202, 18.38], [1.848, 7.453, 20.119], [0.746, 4.012, 23.76], [8.191, 0.638, 16.421], [4.536, 7.601, 19.722], [7.071, 5.833, 18.155], [3.23, 9.257, 21.998], [7.093, 3.993, 20.061], [1.821, 9.216, 18.278], [3.036, 7.4, 18.338], [8.482, 2.261, 21.998], [0.746, 0.51, 23.76], [7.368, 7.51, 22.289], [3.877, 5.695, 15.169], [3.554, 7.508, 23.813], [9.953, 9.26, 23.397], [5.717, 5.807, 19.602], [8.481, 9.262, 22.011], [3.227, 5.759, 21.997], [8.407, 0.463, 18.63], [0.709, 2.259, 21.805], [4.271, 5.712, 18.104], [7.05, 0.561, 20.202], [0.701, 5.763, 21.808], [3.233, 2.257, 22.004], [5.995, 4.015, 23.761], [5.761, 2.266, 19.737], [3.555, 0.506, 23.817], [5.672, 9.306, 19.651], [1.774, 2.288, 18.239], [7.073, 9.318, 18.311], [1.806, 5.706, 18.148], [7.369, 0.511, 22.294], [1.844, 0.504, 20.115], [8.48, 5.762, 22.007], [5.994, 7.505, 23.756], [8.35, 7.576, 18.284], [7.366, 4.012, 22.288], [2.881, 0.525, 18.315], [4.701, 2.258, 23.393], [9.781, 7.535, 19.872], [5.955, 2.265, 21.81], [1.352, 4.639, 14.914], [0.745, 7.511, 23.77], [5.956, 9.254, 21.803], [2.117, 4.008, 22.288], [2.118, 0.507, 22.29], [4.808, 6.947, 12.826], [9.584, 5.828, 18.068], [8.059, 4.762, 12.516], [5.11, 6.789, 14.578], [7.902, 6.073, 13.674], [1.51, 8.965, 15.725], [8.84, 9.604, 15.64], [8.183, 9.954, 14.05], [3.537, 2.866, 14.628], [8.375, 3.652, 16.417], [9.221, 5.794, 14.748], [6.528, 5.798, 14.69], [1.788, 1.92, 11.674], [5.363, 8.404, 15.162], [0.047, 9.961, 15.512], [2.984, 4.483, 14.284], [2.124, 8.852, 13.984], [0.401, 6.126, 14.823], [7.399, 2.26, 16.32], [9.374, 2.252, 18.389], [4.424, 9.454, 17.862], [4.225, 9.461, 16.062], [2.582, 10.412, 16.183], [0.748, 6.71, 13.179]]}, "structure_after_r2SCAN": {"cell_angstrom": [10.5, 10.5, 29.0], "elements": "Si O O O O O O Si O Si O O Si O Si Si O O O O O O O Si O Si Si Si O Si O O Si O Si O O O Si Si O O O O O O Si Si O O O O O O Si Si O O O O O Si Si O O O O Si O Si O Si Hf O O Hf O O Hf Hf Hf O O Hf O O Hf O O O O O O Hf Hf O O Hf O O O O O O O O Hf O O Hf O O Hf Hf O O Hf O O O O O O Hf O Hf O O O Hf O O O Hf Hf Hf Hf O O O O O Hf Hf O O O Ge Ge Ge Ge O O O O O O O O Ge O Ge Ge O O Ge O O", "tags": "111010101010111010011001010101100011111010010110000111001101001101000001211112221112221121212212111211121112221221221211222121111212212121212222111111111111111111111111", "positions_angstrom": [[8.166, 3.488, 11.568], [2.874, 10.187, 11.001], [0.552, 7.495, 15.867], [4.388, 4.452, 6.063], [3.947, 2.525, 17.084], [7.135, 4.186, 5.996], [2.534, 7.582, 11.529], [8.097, 5.47, 6.371], [7.162, 2.272, 11.989], [2.338, 1.19, 5.807], [6.302, 1.17, 9.82], [5.652, 2.505, 7.44], [5.303, 7.11, 9.569], [6.826, 6.563, 9.894], [1.36, 8.114, 12.71], [0.326, 8.301, 8.432], [8.398, 9.652, 11.371], [5.387, 7.601, 8.04], [7.51, 8.94, 6.974], [6.199, 10.206, 12.19], [4.401, 0.874, 19.48], [2.685, 3.723, 7.775], [7.8, 0.941, 7.564], [0.371, 2.04, 10.741], [9.202, 10.196, 5.418], [6.088, 1.162, 11.459], [0.176, 9.542, 5.75], [4.488, 2.193, 15.566], [9.549, 5.746, 5.67], [3.145, 1.287, 11.082], [0.426, 9.044, 11.831], [5.148, 8.707, 5.779], [6.307, 1.23, 8.212], [0.181, 9.492, 7.364], [2.954, 8.76, 10.309], [4.853, 0.615, 15.372], [9.742, 8.489, 9.572], [2.962, 4.973, 12.445], [7.332, 5.198, 9.11], [5.132, 10.328, 6.035], [5.963, 2.82, 15.22], [1.743, 5.409, 5.835], [5.978, 4.854, 8.277], [9.702, 2.907, 11.453], [0.517, 6.892, 7.642], [3.372, 1.825, 9.557], [3.674, 6.252, 11.778], [0.481, 6.482, 6.068], [0.49, 7.967, 5.282], [2.345, 2.781, 5.35], [3.814, 0.568, 5.49], [4.528, 8.456, 10.124], [1.846, 8.517, 9.165], [7.523, 7.683, 12.82], [2.765, 4.144, 6.205], [6.256, 7.944, 6.71], [7.756, 4.002, 10.076], [4.27, 6.006, 10.282], [8.501, 5.274, 7.947], [4.546, 1.621, 11.8], [6.557, 0.323, 5.372], [7.849, 10.387, 6.303], [7.505, 9.318, 12.68], [10.331, 0.558, 10.331], [1.267, 0.123, 5.178], [0.896, 2.675, 9.338], [5.297, 0.058, 7.661], [2.272, 2.344, 8.52], [1.971, 1.234, 7.391], [5.749, 4.013, 6.886], [7.004, 6.656, 6.091], [9.849, 9.591, 10.782], [9.841, 2.46, 23.272], [4.441, 4.02, 19.593], [6.733, 2.226, 17.907], [0.334, 6.008, 19.557], [9.73, 0.671, 19.992], [3.443, 4.209, 23.699], [2.0, 7.707, 22.177], [4.591, 5.957, 23.265], [2.917, 4.225, 18.309], [8.194, 8.249, 16.179], [6.939, 7.7, 19.995], [9.839, 5.959, 23.281], [5.841, 5.958, 21.68], [5.883, 0.707, 23.646], [0.296, 2.471, 19.62], [1.789, 4.222, 20.016], [8.691, 7.71, 23.707], [2.977, 8.12, 16.217], [8.694, 0.716, 23.707], [9.504, 9.57, 18.036], [8.692, 4.208, 23.702], [4.59, 9.454, 23.271], [0.335, 9.437, 19.608], [0.59, 9.452, 21.695], [9.763, 4.289, 19.823], [8.366, 4.388, 18.272], [1.741, 7.65, 20.004], [0.634, 4.211, 23.645], [8.151, 0.804, 16.301], [4.444, 7.79, 19.635], [6.98, 6.017, 18.053], [3.118, 9.456, 21.883], [6.992, 4.171, 19.935], [1.729, 9.402, 18.15], [2.952, 7.582, 18.26], [8.37, 2.46, 21.883], [0.634, 0.709, 23.645], [7.256, 7.709, 22.174], [3.738, 5.776, 15.061], [3.442, 7.707, 23.698], [9.841, 9.458, 23.282], [5.623, 5.99, 19.494], [8.369, 9.461, 21.896], [3.115, 5.958, 21.882], [8.32, 0.648, 18.522], [0.597, 2.458, 21.69], [4.187, 5.904, 18.008], [6.95, 0.759, 20.086], [0.589, 5.962, 21.693], [3.121, 2.456, 21.888], [5.884, 4.214, 23.646], [5.671, 2.449, 19.626], [3.443, 0.705, 23.702], [5.586, 9.491, 19.539], [1.687, 2.473, 18.114], [6.991, 9.505, 18.207], [1.718, 5.887, 18.037], [7.257, 0.71, 22.179], [1.752, 0.696, 19.98], [8.368, 5.96, 21.892], [5.882, 7.704, 23.641], [8.261, 7.747, 18.191], [7.254, 4.21, 22.173], [2.796, 0.711, 18.182], [4.589, 2.457, 23.278], [9.681, 7.729, 19.755], [5.843, 2.464, 21.695], [1.249, 4.691, 14.843], [0.633, 7.71, 23.655], [5.844, 9.453, 21.688], [2.005, 4.207, 22.173], [2.006, 0.706, 22.174], [4.733, 6.955, 12.732], [9.497, 6.007, 17.949], [8.015, 4.786, 12.501], [4.994, 6.864, 14.496], [7.814, 6.125, 13.636], [1.449, 9.066, 15.611], [8.786, 9.74, 15.566], [8.126, 10.023, 13.961], [3.469, 2.927, 14.479], [8.274, 3.824, 16.305], [9.134, 5.879, 14.704], [6.413, 5.872, 14.616], [1.746, 1.913, 11.651], [5.241, 8.499, 15.017], [-0.011, 10.051, 15.357], [2.869, 4.532, 14.192], [2.082, 8.881, 13.884], [0.317, 6.197, 14.765], [7.331, 2.411, 16.207], [9.29, 2.438, 18.273], [4.343, 9.599, 17.753], [4.148, 9.579, 15.959], [2.513, 10.53, 16.032], [0.664, 6.738, 13.101]]}, "run_times": ["melt and quench of 2 cells with the learned potential PET-MAD, 64 runs (168 atoms): 2,081 to 5,471 s each on 4 vCPUs (AMD EPYC, Intel Xeon).", "r²SCAN relaxation, 127 runs (168 atoms): 105 to 749 s each on 16 vCPUs (AMD EPYC, Intel Xeon).", "HSE06 single point, 4 runs (168 atoms): 431 to 1,491 s each on 16 vCPUs (AMD EPYC, Intel Xeon)."]}